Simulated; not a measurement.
{"material": "amorphous SiO₂/largely crystalline HfO₂ with an oxide layer of 50% Dy and 50% Sm", "family": "dipole layers between amorphous silica and largely crystalline hafnia", "design": {"dopant": "Dy", "codopant": "Sm", "share": 50}, "added_cations_1e14_per_cm2": {"Dy": 3.63, "Sm": 3.63}, "method": "Learned potentials made this structure. NEP89 quenched the two films, and PET-MAD relaxed them, and then, with every mass set to 25 u, melted the middle of the stack at 5000 K, held it at 3200 K for 4.5 ps, cooled it to 1400 K in 9 ps and then to 100 K, and relaxed it. r²SCAN in our DFT code at 500 eV (PAW, Γ point, dipole correction) then relaxed it for up to 12 steps, towards 0.12 eV/Å. Atoms tagged 0 stayed where the potentials put them, and those tagged 2 moved as one body. The undoped stacks' and crystalline oxides' values were calculated beforehand in our DFT code, with the same PAW files. A threshold shift is the vacuum step of a blank, which is the same stack with a layer of HfO₂, less this stack's. The learned potential is poor for open 4f shells, so it melted Y in place of Dy, and only the DFT relaxation tells the two apart. There Dy is trivalent, with its 4f electrons held in the core, so their levels are left out of the gap. The learned potential is poor for open 4f shells, so it melted Y in place of Sm, and only the DFT relaxation tells the two apart. There Sm is trivalent, with its 4f electrons held in the core, so their levels are left out of the gap.", "check_against_measurements": "This method missed its check: for six elements, differences between mean shifts were 0.32 V off, where 0.25 was allowed and predicting no change gives 0.44. That supports a large change's direction, and not its size. The other quantities are unchecked. Measured with Dy alone, in other stacks: about −0.25 V from a 1 nm cap, of which an unknown share reached the interface (Van Elshocht et al., Journal of Vacuum Science and Technology B 27, 209, 2009). No measured shift was compared for Sm.", "limits": "There is no silicon channel, gate metal or fixed charge, and the layer was put at the interface by hand. The potentials have no explicit long-range electrostatics. PET-MAD's energies favour large dipoles more than r²SCAN's do, so it probably exaggerates differences between layers. The slab's free faces can set its gap. The melt's height is fixed by an assumed volume for each oxide, which the added thickness mostly repeats.", "note": "This is one small glass. Its step scatters from glass to glass by 0.6 to 1.2 V, depending on the layer, so only the mean of many is a prediction. A state's shares are as our DFT code divides it among the atoms, and another division would give other shares.", "caution": "Some of these results are doubtful; see the notes after them.", "zero_of_the_shifts": "The blank only adds HfO₂ to HfO₂, which should shift nothing, yet its vacuum step lies 0.26 ± 0.05 V from that of the stack with no layer, for an unknown cause. So the zero of these shifts is unsure by about that much, and those from the blank were mostly more negative than the measured ones.", "threshold_shift_of_all_cells_V": {"mean": -0.524, "standard_error": 0.077, "cells": 128, "mean_from_the_stack_with_no_layer": -0.259}, "r2SCAN": {"vacuum_step_hafnia_less_silica_eV": -1.276, "slab_gap_eV": 4.431, "highest_filled_state_shares": {"O": 0.95, "Si": 0.0, "Hf": 0.04, "Sm": 0.0, "Dy": 0.0}, "lowest_empty_state_shares": {"O": 0.58, "Si": 0.02, "Hf": 0.16, "Sm": 0.12, "Dy": 0.12}, "threshold_shift_V": -0.578, "largest_force_left_eV_per_angstrom": 0.116, "dopants": {"Dy": {"effective_coordination_number": 5.05, "oxygen_bond_angstrom": 2.229, "share_of_its_oxygens_on_Si": 0.35, "share_of_its_oxygens_on_Hf": 0.65}, "Sm": {"effective_coordination_number": 4.64, "oxygen_bond_angstrom": 2.268, "share_of_its_oxygens_on_Si": 0.29, "share_of_its_oxygens_on_Hf": 0.65}}, "Si_O_Si_bridges": 43, "oxygens_on_one_Si": 10, "O_O_bonds": 0}, "structure_from_the_learned_potentials": {"cell_angstrom": [10.5, 10.5, 29.0], "elements": "O O O O O O O O O O Si O O Si O Si O Si Si Si O O Si O Si Si O O O O O O O O O Si Si Si Si O O O O Si Si Si Si O O O O O O Si O Si Si Si O Si Si O O O Si O O O O O O O Hf O O Hf O O O Hf Hf O Hf O Hf Hf Hf Hf O Hf O O Hf O O O Hf Hf Hf O O O O O O O O O O O O Hf Hf O Hf Hf O O O Hf O O Hf O O O O O Hf O O O O O O Hf O O Hf O O O O Hf Sm O O O O Dy Dy O O O O Dy Sm O Dy O O Sm Sm O", "tags": "00000010100110011001011100111000000101111111001101010010101110101011111111121122221111221121212211222221111222121122121111112121212212212211222211111111111111111111", "positions_angstrom": [[5.554, 1.892, 6.081], [6.562, 4.452, 5.573], [10.26, 9.547, 7.518], [0.335, 1.472, 8.637], [4.855, 10.169, 7.445], [3.696, 0.195, 5.105], [8.509, 4.893, 11.496], [0.95, 10.071, 5.192], [1.529, 7.9, 11.958], [6.982, 8.707, 7.546], [5.445, 3.518, 6.375], [3.439, 0.305, 14.33], [5.242, 1.628, 10.329], [2.313, 3.588, 6.009], [0.058, 5.784, 7.784], [3.512, 7.226, 9.53], [3.622, 5.286, 13.106], [0.138, 5.9, 6.169], [1.889, 1.726, 8.241], [3.49, 0.46, 12.755], [4.656, 7.613, 8.35], [2.216, 6.247, 9.162], [0.275, 6.849, 12.07], [8.063, 3.681, 9.268], [2.177, 0.62, 5.565], [10.296, 10.442, 8.847], [8.757, 2.851, 16.297], [2.242, 10.324, 11.968], [9.233, 2.342, 11.166], [8.821, 9.131, 5.488], [3.919, 3.954, 5.917], [5.776, 3.847, 7.965], [0.394, 7.495, 5.82], [2.238, 0.575, 7.173], [6.264, 9.827, 5.305], [5.78, 0.215, 10.898], [7.304, 8.705, 5.933], [3.857, 2.407, 10.682], [0.617, 5.773, 9.315], [9.471, 4.581, 17.914], [8.874, 0.197, 9.586], [4.176, 6.575, 10.852], [3.013, 8.703, 9.963], [4.472, 5.249, 11.736], [7.601, 5.665, 6.015], [6.919, 4.729, 8.769], [8.834, 0.766, 11.131], [7.556, 7.418, 11.614], [7.612, 5.646, 7.637], [3.443, 2.032, 12.235], [9.173, 5.46, 5.568], [9.582, 10.39, 12.219], [2.057, 3.175, 7.556], [10.387, 9.056, 5.976], [0.698, 9.668, 9.938], [5.102, 0.3, 5.961], [7.216, 5.899, 11.399], [5.566, 8.991, 8.311], [0.138, 4.294, 9.902], [1.816, 9.151, 10.966], [9.165, 3.801, 10.46], [7.103, 7.134, 5.478], [5.994, 5.332, 12.349], [1.957, 2.213, 5.142], [9.812, 4.105, 16.376], [1.336, 4.87, 5.659], [5.841, 9.552, 9.797], [6.475, 5.675, 9.947], [4.106, 3.996, 10.753], [10.409, 6.748, 10.441], [2.785, 1.849, 9.598], [7.25, 0.421, 11.565], [8.261, 2.947, 18.639], [1.2, 1.214, 16.48], [8.332, 6.901, 20.181], [1.339, 7.167, 22.363], [9.616, 9.786, 17.991], [8.314, 4.351, 20.11], [8.338, 5.801, 23.839], [10.089, 4.502, 23.468], [4.841, 1.918, 22.366], [4.841, 5.798, 23.835], [10.06, 5.554, 19.743], [8.323, 1.637, 20.264], [1.568, 2.639, 18.058], [8.362, 8.198, 18.564], [6.587, 9.751, 23.465], [6.591, 4.505, 23.466], [0.879, 3.772, 16.238], [6.614, 0.246, 19.772], [6.587, 8.278, 22.073], [1.322, 6.791, 20.217], [1.338, 1.916, 22.367], [6.568, 6.835, 18.231], [1.337, 8.607, 23.888], [8.336, 0.549, 23.842], [4.818, 8.13, 18.518], [10.048, 0.326, 19.761], [10.086, 9.752, 23.466], [3.09, 3.028, 22.081], [10.089, 3.028, 22.08], [8.336, 8.608, 23.885], [4.842, 3.358, 23.892], [4.917, 9.588, 19.949], [1.197, 9.587, 19.855], [4.895, 6.918, 20.212], [4.817, 4.411, 19.958], [4.835, 0.549, 23.838], [10.089, 8.278, 22.076], [3.088, 8.279, 22.076], [3.258, 1.37, 18.028], [8.338, 7.166, 22.361], [2.975, 5.349, 19.674], [8.191, 7.737, 16.425], [4.838, 7.166, 22.361], [3.09, 4.502, 23.468], [1.132, 4.294, 19.545], [1.339, 5.797, 23.836], [9.843, 7.577, 13.246], [6.529, 5.507, 19.813], [1.479, 1.617, 20.047], [6.339, 8.043, 14.269], [1.435, 8.101, 18.495], [10.142, 7.073, 18.259], [8.339, 3.359, 23.892], [8.314, 9.6, 20.084], [10.086, 5.749, 21.88], [6.767, 1.571, 18.225], [8.339, 1.916, 22.368], [4.828, 1.59, 20.216], [1.338, 3.356, 23.895], [3.081, 0.5, 21.881], [6.705, 4.227, 18.07], [3.089, 5.751, 21.881], [10.084, 0.5, 21.882], [3.127, 0.266, 19.8], [4.838, 8.606, 23.889], [6.586, 0.5, 21.881], [6.738, 9.027, 15.898], [6.642, 9.364, 18.059], [1.336, 0.548, 23.84], [6.59, 5.75, 21.878], [6.591, 3.029, 22.078], [3.087, 9.754, 23.466], [4.315, 6.943, 14.654], [1.198, 8.722, 16.52], [3.074, 3.993, 18.062], [9.361, 5.318, 15.42], [8.059, 10.229, 15.062], [8.078, 8.97, 12.928], [7.184, 5.621, 16.385], [10.029, 1.881, 18.371], [4.856, 10.267, 12.158], [4.705, 8.589, 16.368], [0.674, 5.41, 12.662], [2.789, 10.263, 16.294], [4.916, 2.898, 18.406], [3.083, 6.836, 18.301], [9.618, 0.748, 16.345], [2.022, 6.424, 15.064], [5.286, 5.494, 15.669], [1.869, 4.582, 14.131], [0.03, 7.251, 15.362], [3.117, 9.34, 18.313]]}, "structure_after_r2SCAN": {"cell_angstrom": [10.5, 10.5, 29.0], "elements": "O O O O O O O O O O Si O O Si O Si O Si Si Si O O Si O Si Si O O O O O O O O O Si Si Si Si O O O O Si Si Si Si O O O O O O Si O Si Si Si O Si Si O O O Si O O O O O O O Hf O O Hf O O O Hf Hf O Hf O Hf Hf Hf Hf O Hf O O Hf O O O Hf Hf Hf O O O O O O O O O O O O Hf Hf O Hf Hf O O O Hf O O Hf O O O O O Hf O O O O O O Hf O O Hf O O O O Hf Sm O O O O Dy Dy O O O O Dy Sm O Dy O O Sm Sm O", "tags": "00000010100110011001011100111000000101111111001101010010101110101011111111121122221111221121212211222221111222121122121111112121212212212211222211111111111111111111", "positions_angstrom": [[5.554, 1.892, 6.081], [6.562, 4.452, 5.573], [10.26, 9.547, 7.518], [0.335, 1.472, 8.637], [4.855, 10.169, 7.445], [3.696, 0.195, 5.105], [8.462, 4.924, 11.484], [0.95, 10.071, 5.192], [1.516, 7.9, 11.917], [6.982, 8.707, 7.546], [5.445, 3.518, 6.375], [3.527, 0.341, 14.307], [5.276, 1.621, 10.264], [2.313, 3.588, 6.009], [0.058, 5.784, 7.784], [3.506, 7.24, 9.519], [3.551, 5.101, 12.977], [0.138, 5.9, 6.169], [1.889, 1.726, 8.241], [3.542, 0.471, 12.732], [4.656, 7.613, 8.35], [2.203, 6.276, 9.156], [0.222, 6.895, 11.978], [8.066, 3.69, 9.271], [2.177, 0.62, 5.565], [10.296, 10.442, 8.847], [8.711, 2.694, 16.2], [2.276, 10.312, 11.988], [9.26, 2.391, 11.184], [8.821, 9.131, 5.488], [3.919, 3.954, 5.917], [5.776, 3.847, 7.965], [0.394, 7.495, 5.82], [2.238, 0.575, 7.173], [6.264, 9.827, 5.305], [5.816, 0.226, 10.861], [7.304, 8.705, 5.933], [3.892, 2.39, 10.622], [0.609, 5.804, 9.301], [9.417, 4.464, 17.779], [8.887, 0.22, 9.596], [4.139, 6.571, 10.848], [3.035, 8.724, 9.963], [4.448, 5.201, 11.651], [7.601, 5.665, 6.015], [6.919, 4.729, 8.769], [8.86, 0.812, 11.132], [7.488, 7.449, 11.536], [7.612, 5.646, 7.637], [3.491, 2.029, 12.178], [9.173, 5.46, 5.568], [9.597, 10.443, 12.228], [2.057, 3.175, 7.556], [10.387, 9.056, 5.976], [0.712, 9.686, 9.937], [5.102, 0.3, 5.961], [7.166, 5.926, 11.376], [5.566, 8.991, 8.311], [0.131, 4.336, 9.912], [1.832, 9.167, 10.957], [9.159, 3.844, 10.464], [7.103, 7.134, 5.478], [5.944, 5.346, 12.323], [1.957, 2.213, 5.142], [9.764, 3.945, 16.26], [1.336, 4.87, 5.659], [5.877, 9.545, 9.788], [6.433, 5.668, 9.931], [4.148, 3.975, 10.62], [10.36, 6.816, 10.358], [2.793, 1.81, 9.586], [7.27, 0.467, 11.54], [8.256, 2.776, 18.526], [1.163, 1.048, 16.327], [8.316, 6.715, 20.048], [1.326, 6.956, 22.23], [9.552, 9.653, 17.852], [8.311, 4.166, 20.004], [8.326, 5.59, 23.706], [10.076, 4.291, 23.335], [4.829, 1.706, 22.233], [4.829, 5.587, 23.702], [10.039, 5.383, 19.61], [8.309, 1.45, 20.136], [1.519, 2.458, 17.928], [8.352, 8.03, 18.448], [6.574, 9.539, 23.332], [6.579, 4.294, 23.333], [0.822, 3.594, 16.15], [6.605, 0.063, 19.641], [6.575, 8.067, 21.94], [1.315, 6.599, 20.086], [1.325, 1.705, 22.235], [6.56, 6.666, 18.11], [1.325, 8.396, 23.756], [8.324, 0.338, 23.71], [4.816, 7.957, 18.416], [10.027, 0.145, 19.63], [10.074, 9.541, 23.333], [3.077, 2.816, 21.949], [10.076, 2.817, 21.947], [8.323, 8.396, 23.752], [4.83, 3.147, 23.76], [4.912, 9.402, 19.852], [1.159, 9.403, 19.709], [4.89, 6.728, 20.091], [4.795, 4.232, 19.778], [4.823, 0.337, 23.705], [10.076, 8.066, 21.943], [3.076, 8.068, 21.943], [3.189, 1.176, 17.887], [8.326, 6.955, 22.228], [2.947, 5.159, 19.535], [8.161, 7.574, 16.312], [4.825, 6.955, 22.229], [3.077, 4.291, 23.335], [1.086, 4.109, 19.425], [1.327, 5.586, 23.704], [9.769, 7.622, 13.112], [6.518, 5.325, 19.681], [1.456, 1.427, 19.932], [6.343, 7.941, 14.162], [1.452, 7.918, 18.376], [10.138, 6.933, 18.126], [8.327, 3.148, 23.76], [8.307, 9.409, 19.979], [10.074, 5.538, 21.748], [6.814, 1.371, 18.077], [8.326, 1.704, 22.235], [4.816, 1.407, 20.052], [1.326, 3.144, 23.763], [3.069, 0.289, 21.749], [6.737, 4.078, 17.949], [3.076, 5.54, 21.749], [10.072, 0.288, 21.75], [3.125, 0.096, 19.676], [4.826, 8.395, 23.756], [6.573, 0.289, 21.749], [6.716, 8.88, 15.802], [6.623, 9.189, 17.965], [1.323, 0.336, 23.707], [6.578, 5.539, 21.746], [6.579, 2.818, 21.946], [3.075, 9.542, 23.334], [4.275, 6.767, 14.538], [1.218, 8.592, 16.434], [2.987, 3.843, 17.911], [9.319, 5.118, 15.255], [8.017, 10.098, 14.963], [8.032, 9.002, 12.856], [7.194, 5.458, 16.276], [10.017, 1.727, 18.25], [4.898, 10.279, 12.123], [4.694, 8.452, 16.27], [0.574, 5.445, 12.557], [2.779, 10.119, 16.201], [4.902, 2.735, 18.132], [3.092, 6.65, 18.177], [9.58, 0.616, 16.225], [1.98, 6.22, 14.978], [5.283, 5.282, 15.596], [1.737, 4.349, 13.968], [-0.033, 7.14, 15.255], [3.121, 9.159, 18.22]]}, "notes_on_the_results": {"known_limit": "Where our DFT code holds a lanthanide's 4f shell in the core, it uses pslibrary's PAW files with an added f projector. That projector was set by agreement with VASP, so a repeat in VASP isn't wholly independent. "}, "run_times": ["melt and quench of 2 cells with the learned potential PET-MAD, 64 runs (164 atoms): 3,714 to 6,602 s each on 4 vCPUs (AMD EPYC).", "r²SCAN relaxation in our DFT code, 128 runs (164 atoms): 125 to 1,239 s each on 16 vCPUs (AMD EPYC, Intel Xeon).", "HSE06 single point in our DFT code, 4 runs (164 atoms): 522 to 854 s each on 16 vCPUs (AMD EPYC, Intel Xeon)."]}